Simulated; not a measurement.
{"property": "XPS core-level shifts at a defect", "host": "rutile SnO₂", "formula": "SnO2", "space_group": "P4_2/mnm", "defect": "Al on a site of Sn next to F on a site of O", "symbol": "Al_Sn–F_O(0)", "charge": 0, "series": ["Core-level shifts of Al in rutile SnO₂", "Core-level shifts of F in rutile SnO₂", "Core-level shifts of the host's atoms around a guest on a site of Sn next to F on a site of O in rutile SnO₂"], "method": "Every value is calculated by DFT, and not measured, in the plane-wave PAW program VASP 6.6.1. The cell has 120 sites, on a lattice from r²SCAN in our DFT code, with one mean-value k-point, a cutoff of 410 eV and the PAW files Al_GW, F, O and Sn_d. The start is the lowest state of this charge in an earlier search of many sites, shapes and spins, in r²SCAN and HSE06. Its relaxation is in the meta-GGA r²SCAN, as a closed shell. That state's bonds, charges and core levels are used to choose at most three atoms, within 5.5 Å of the defect. On that structure, r²SCAN, the screened hybrid HSE06 and the GGA PBEsol give each one's binding energy as the difference of two total energies (ΔSCF), without and with a whole core hole. Its electron leaves the cell, the valence electrons relax, and the atoms and the other core electrons are held. The hole has no spin, and there is no spin–orbit coupling. Such an energy holds a constant of the PAW file, so only its shift is given, from a reference in the same supercell. Our own code aligns each cell with the perfect one by its far atoms' core levels, and takes out the potential of a charged defect's images, as Kumagai and Oba's point charges (Phys. Rev. B 89, 195205) in the crystal's calculated static permittivity. Bader charges are from critic2, with the smooth valence density summed in the whole density's basins, so they can differ from all-electron ones. The warm-ups start from neutral atoms' density, which in a charged cell draws a harmless warning from VASP's mixer (BRMIX).", "definitions": "A positive shift is to a higher binding energy. It's that between two peaks of one sample, with one Fermi level, in the limit of few defects. A defect that moves the Fermi level also moves all the peaks together, which isn't counted. A charged defect's own potential is counted, with no screening by free carriers or by a nearby defect of the other sign. The initial-state part is from the Kohn–Sham core level in the ground state, and the screening part is the rest, which is negative where the electrons screen the hole better than at the reference. The final state is the one that an SCF with a closed shell reached, and there are no satellites, widths or intensities. Few atoms lie beside a dilute defect, so a shift doesn't show that its peak could be seen. A small v is a vacancy.", "lab_check": "This method missed its lab check, whose mark was a mean miss of 25%. On 36 shifts of a host's atom with one or two known bonds changed, r²SCAN's mean miss was 0.63 eV, or 56% of the measured shifts' mean size (59% in HSE06 and 52% in PBEsol). Of the 34 that were measured at 0.3 eV or more, it gave 33 the right sign and 1 almost no shift, but it gave the smaller shift of Si–H in silicon the wrong sign. All are lines of O, C, Si, Ge or As, so no metal's line was checked, and none was measured at a lone defect in a bulk crystal. They are of the same bond at a surface, at an interface or in a film, where its strain, screening and charge differ. Our shift was too large in 13 of the 14 where our defect was charged (mostly O–H), and too small in 15 of the 22 where it was neutral. On 6 shifts between two forms of a guest, mostly in heavily doped or implanted samples, r²SCAN's mean miss was 2.55 eV (89%), with every sign right. Most of that miss is from two shifts in SiO₂ between forms of opposite charge, which it made about 2.5 times too large.", "known_error": "In our tests in r²SCAN, a cell about twice as large moved 35 shifts at 16 charged defects by a mean 0.02 eV (1.5% of their mean size) and at most 0.08, and 12 shifts at 6 neutral ones by a mean 0.04 eV (6%) and at most 0.15, at a deep defect in silicon. A cutoff of 600 eV with harder PAW files for the light elements moved 20 shifts by a mean 0.01 eV (0.7%). Like atoms' core levels in the perfect cells differ by up to 0.04 eV, and mostly by under 0.01, so a shift of under 0.1 eV means little. Searching 61 defects again, with three times the random moves, found a lower state at 7 of their 183 stable charges (4%).", "notes": ["In our tests on a few gas molecules, the frozen core of this PAW file for Al put two Al 2p shifts a mean 0.15 eV (12%) off all-electron ΔSCF's in PySCF."], "lines": [{"line": "Al 2p", "atom": "Al1", "which": "the defect's own Al", "neighbours_in_r²SCAN": "5 O at 1.83 to 1.93 Å and 1 F at 2.25 Å", "Bader_charge_in_r²SCAN_e": 2.52, "against": "the line of Al_Sn(-1) in the same crystal", "shift_eV": {"r²SCAN": 0.47, "HSE06": 0.48, "PBEsol": 0.45}, "agreement_between_methods": "The three methods agree on the sign. They span 0.03 eV, or 6% of their mean size.", "parts_in_r²SCAN_eV": {"initial_state": 0.42, "screening": 0.05}, "alignment_and_images_included_in_r²SCAN_eV": 0.31, "reference_sites_in_r²SCAN": [{"neighbours": "6 O at 1.95 to 1.97 Å", "Bader_charge_e": 2.53}]}, {"line": "F 1s", "atom": "F2", "which": "the defect's own F", "neighbours_in_r²SCAN": "2 Sn at 2.17 Å, 1 Al at 2.25 Å and 5 O at 2.62 to 2.80 Å", "Bader_charge_in_r²SCAN_e": -0.81, "against": "the line of F_O(+1) in the same crystal", "shift_eV": {"r²SCAN": -0.86, "HSE06": -0.88, "PBEsol": -0.79}, "agreement_between_methods": "The three methods agree on the sign. They span 0.09 eV, or 11% of their mean size.", "parts_in_r²SCAN_eV": {"initial_state": -0.88, "screening": 0.02}, "alignment_and_images_included_in_r²SCAN_eV": -0.44, "reference_sites_in_r²SCAN": [{"neighbours": "3 Sn at 2.20 to 2.21 Å and 1 O at 2.60 Å", "Bader_charge_e": -0.79}]}, {"line": "O 1s", "atom": "O7", "which": "the O whose bonds the defect changes most, or one of several such, which is on or near a site of its own, 1.9 Å from the nearest part of the defect", "neighbours_in_r²SCAN": "1 Al at 1.93 Å and 2 Sn at 2.06 to 2.07 Å", "Bader_charge_in_r²SCAN_e": -1.37, "against": "the line of O in the perfect crystal", "shift_eV": {"r²SCAN": -0.33, "HSE06": -0.35, "PBEsol": -0.31}, "agreement_between_methods": "The three methods agree on the sign. They span 0.04 eV, or 12% of their mean size.", "parts_in_r²SCAN_eV": {"initial_state": -0.44, "screening": 0.11}, "alignment_and_images_included_in_r²SCAN_eV": -0.13, "reference_sites_in_r²SCAN": [{"neighbours": "3 Sn at 2.06 to 2.07 Å", "Bader_charge_e": -1.29}]}], "structure_in_r²SCAN": {"shape": "One Al lies on a 6-fold site of Sn, with 5 O at 1.83 to 1.93 Å and 1 F at 2.25 Å. One F lies on a 3-fold site of O, with 2 Sn at 2.17 Å, 1 Al at 2.25 Å and 5 O at 2.62 to 2.80 Å. Those two atoms are 2.25 Å apart.", "largest_force_eV_per_Å": 0.03, "triplet_above_the_closed_shell_at_this_structure_and_k_point_eV": 2.58, "nearest_and_most_shifted_atoms": {"columns": "atom, x, y and z (Å from the defect's middle), Bader charge (e), and initial-state shift (eV; Al 2p, F 1s, O 1s and Sn 3d) from its own site in the perfect crystal, or for one of the defect's own atoms from its reference", "rows": ["Al1 -0.800 -0.794 0.000 +2.52 +0.42", "F2 0.800 0.794 0.000 -0.81 -0.88", "O3 -2.100 -2.078 0.000 -1.39 -0.41", "O4 -1.522 0.244 1.456 -1.37 -0.44", "O5 0.237 -1.518 -1.455 -1.37 -0.44", "O6 -1.522 0.244 -1.457 -1.37 -0.44", "O7 0.237 -1.518 1.456 -1.37 -0.44", "Sn8 1.801 1.790 1.653 +2.58 +0.41", "Sn9 1.801 1.790 -1.653 +2.58 +0.41", "O10 2.649 2.643 0.000 -1.27 +0.40", "O11 0.302 3.175 -1.585 -1.28 +0.16", "O12 0.302 3.175 1.585 -1.28 +0.16", "O13 3.188 0.294 1.589 -1.28 +0.14", "O14 3.188 0.294 -1.589 -1.28 +0.14", "Sn15 -0.635 -0.630 3.110 +2.56 -0.03", "Sn16 -0.635 -0.630 -3.110 +2.56 -0.03"]}, "references": {"Al_Sn(-1)": "One Al lies on a 6-fold site of Sn, with 6 O at 1.95 to 1.97 Å.", "F_O(+1)": "One F lies on a 3-fold site of O, with 3 Sn at 2.20 to 2.21 Å and 1 O at 2.60 Å."}, "primitive_cell_Å": ["0.0000 0.0000 3.2007", "4.7596 0.0000 0.0000", "0.0000 4.7596 0.0000"], "supercell_matrix": [[-2, 2, -1], [2, -1, -2], [-2, -2, 1]], "nearest_image_Å": 12.4}, "run_times": ["r²SCAN relaxation in VASP, with core levels and a triplet's single point, 3 runs (120 atoms): 454 to 1,060 s each on 16 vCPUs (AMD EPYC, Intel Xeon).", "r²SCAN relaxation of the perfect cell in VASP, with core levels (120 atoms): 275 s on 16 vCPUs (AMD EPYC).", "r²SCAN single point in VASP, and its Bader charges in critic2, 4 runs (120 atoms): 169 to 282 s each on 16 vCPUs (AMD EPYC, Intel Xeon).", "r²SCAN single points without a core hole and with each, in VASP, from a semilocal warm-up, 4 runs (120 atoms): 355 to 749 s each on 16 vCPUs (AMD EPYC, Intel Xeon).", "HSE06 single point without a core hole, in VASP, from a semilocal warm-up, 4 runs (120 atoms): 678 to 1,136 s each on 16 vCPUs (AMD EPYC, Intel Xeon).", "HSE06 single point with a core hole, in VASP, from a semilocal warm-up, 6 runs (120 atoms): 621 to 974 s each on 16 vCPUs (AMD EPYC, Intel Xeon).", "PBEsol single points without a core hole and with each, in VASP, from a semilocal warm-up, 4 runs (120 atoms): 254 to 355 s each on 16 vCPUs (AMD EPYC, Intel Xeon).", "PBEsol single point without a core hole, in VASP, from a semilocal warm-up (120 atoms): 95 s on 16 vCPUs (Intel Xeon)."]}